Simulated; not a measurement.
{"formula": "CsAgPuCl6", "space_group": "P-31c", "property": "magnetic ground state among collinear orders", "method": {"name": "r²SCAN+U (U = 1 eV on Pu)", "program": "dft", "known_error": "Our tests don't give its error for the magnetic order of a compound of Np or Pu, and it can choose the wrong order, or give one to a crystal that really has none."}, "notes": ["The moments are spins alone, and a site's is that within a sphere whose radius is about 0.4 of its atom's shortest bond.", "The values with spin–orbit coupling rest on a further run, with no atom moved and the spins started along c. All the others leave it out. A small change in an actinide's spin doesn't show that the coupling matters little.", "The moments on plutonium are the spins alone, without the orbital moment, which opposes the spin and is usually as large or larger. The real moments on plutonium, and their order, may be quite different, or they may vanish."], "caution": "Some of these results are doubtful; see the notes after them.", "values": {"magnetic_order": "ferromagnetic", "kind_of_order_is_decided_in_this_method": false, "net_moment_μB_per_formula_unit": 4.0, "magnetisation_T": 0.14, "site_moments_μB": {"Pu": 3.89}, "with_spin_orbit": {"sizes_of_spin_moments_μB": {"Pu": 3.7}, "net_spin_moment_μB_per_formula_unit": 3.86}, "without_it_on_the_same_k_points": {"sizes_of_spin_moments_μB": {"Pu": 3.89}, "net_spin_moment_μB_per_formula_unit": 4.0}, "list_of_orders": [{"order": "parallel spins", "energy_meV_per_magnetic_atom": 0}, {"order": "spins opposed in none of the Pu–Pu pairs at 6.86 Å and all at 8.84 Å", "energy_meV_per_magnetic_atom": 0.0}, {"order": "spins opposed in none of the Pu–Pu pairs at 6.86 Å and half at 8.84 Å", "energy_meV_per_magnetic_atom": 0.0}, {"order": "spins opposed in all of the Pu–Pu pairs at 6.86 Å and all at 8.84 Å", "energy_meV_per_magnetic_atom": 0.3}]}, "structure": {"cell": {"a": 6.913, "c": 15.819}, "sites": [["Cs", "2b", 0, 0, 0], ["Ag", "2c", "1/3", "2/3", 0.25], ["Pu", "2d", "2/3", "1/3", 0.25], ["Cl", "12i", 0.0153, 0.3682, 0.6541]], "relaxed_in": "r²SCAN+U (U = 1 eV on Pu)", "starting_structure": "a calculated one from the Alexandria database"}, "ground_state": {"method": "r²SCAN+U", "program": "dft", "energy_above_hull_meV_per_atom": 27}, "notes_on_the_results": {"notes": ["By their coarse meshes of k-points, the list's energies can be several meV off.", "The lowest orders that were compared lie within 1 meV per magnetic atom of each other, so in this method the crystal would order only below about 10 K, if at all, unless other pairs of spins couple more strongly.", "The magnetic order is undecided, since the lowest states are too close to rank with confidence. One of them has opposed spins and no net moment, and the values are for another.", "This is the lowest state found from nine collinear starts. The list's distances and energies, per Pu, are from rougher runs with fewer k-points, on the structure relaxed from parallel spins. With the full k-points, and relaxed only where that promised a gain, the best other state lies within 0.1 meV per Pu of it. The list leaves out further states, from +0.3 up.", "An order of the f orbitals strains the crystal by up to 1.4% and shifts atoms by up to 0.06 Å, which is averaged out in the structure that is given.", "The electrons with a U may settle in several states, and this is the lowest that a search found in this cell. The orbitals with a U have less symmetry than the starting structure, and the atoms were free to follow. An order of f orbitals can distort a crystal far more here than it really does. A run that starts from free atoms' orbitals, with high parallel spins, ends instead in another insulating state. That lies 26 meV per atom above the lowest state that a search of the orbitals finds, with both on a starting guess that a learned potential had relaxed and DFT hadn't."]}}